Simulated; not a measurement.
{"material": "CuAu(101) on RhSi(001) (FeSi structure)", "family": "metal films on silicides and a germanide", "design": {"metal": "CuAu(101)", "substrate": "RhSi(001)"}, "interface": "CuAu(101) on RhSi(001) (FeSi structure)", "metal_structure": "L1₀", "model": "A clean film on a clean face, at 0 K. It is strained to a common cell with at least six of its atoms to a layer, and never to a smaller one or a multiple of that, even where the two lattices match, so it usually meets the face at many different sites. The work of adhesion is the work to part them, or twice the metal's surface energy if that is less. The contact angle follows from it by the Young–Dupré equation.", "method": "r²SCAN+rVV10 with PAW at 450 eV, in the DFT code. The learned potential PET-MAD searched for the face's reconstruction and the film's placing, and DFT relaxed the lowest that it found, with the ceramic's lower half held and the film's outer layers rigid. There is no dipole correction. Each material's crystal and surface energy, and an insulator's band edges, were calculated once beforehand, and aren't among this design's timed runs.", "check_against_measurements": {"summary": "No measurement of wetting was found for these crystals, so the values are unchecked. On insulating oxides and halides, the same method's changes were 0.73 J/m² off, against 0.84 for predicting none.", "properties": {}}, "warnings": ["The film is perfectly ordered, and none of its elements is let gather at a face. Its contact angle is only formal."], "work_of_adhesion_J_per_m2": 2.48, "work_to_part_J_per_m2": 2.48, "work_to_part_before_sides_relax_J_per_m2": 2.66, "work_to_part_by_PET_MAD_J_per_m2": 2.07, "given_back_as_sides_relax_J_per_m2": {"film": 0.13, "ceramic": 0.05}, "contact_angle_degrees": 40, "metal_surface_energy_J_per_m2": 1.41, "ceramic_surface_energy_mean_of_both_faces_J_per_m2": 1.84, "first_layer_above_highest_ceramic_atom_angstrom": 2.02, "first_layer_to_nearest_ceramic_atom": {"Au–Rh": {"least_angstrom": 2.98, "mean_angstrom": 2.99, "film_atoms": 5, "film_atoms_near_the_least": 5, "near_means_within_angstrom": 0.35}, "Au–Si": {"least_angstrom": 2.5, "mean_angstrom": 2.61, "film_atoms": 5, "film_atoms_near_the_least": 5, "near_means_within_angstrom": 0.35}, "Cu–Rh": {"least_angstrom": 2.42, "mean_angstrom": 2.6, "film_atoms": 5, "film_atoms_near_the_least": 4, "near_means_within_angstrom": 0.35}, "Cu–Si": {"least_angstrom": 2.33, "mean_angstrom": 2.66, "film_atoms": 5, "film_atoms_near_the_least": 3, "near_means_within_angstrom": 0.35}}, "in_the_top_angstrom_of_a_cell_of_the_bare_face": "2 Rh and 2 Si", "area_angstrom2": 65.5, "film_principal_strains": [0.03, -0.0147], "angle_as_laid_between_film_shortest_in_plane_bond_and_face_shortest_repeat_degrees": 31.0, "k_mesh": [5, 2, 1], "crystals": ["RhSi is indexed in P213, with a = 4.672 Å, as DFT relaxed it. It started from the Materials Project's entry mp-1483, which PET-MAD relaxed first.", "CuAu is indexed in P4/mmm, with a = 2.845 Å, c = 3.533 Å, as DFT relaxed it. It started from the Crystallography Open Database's entry 9004223, which PET-MAD relaxed first."], "structure_relaxed_by_PET_MAD": {"cell_angstrom": [[4.672, 0.0, 0.0], [0.0, 14.017, 0.0], [0.0, 0.0, 27.525]], "elements": ["Rh", "Rh", "Rh", "Si", "Si", "Si", "Si", "Si", "Si", "Rh", "Rh", "Rh", "Rh", "Rh", "Rh", "Si", "Si", "Si", "Si", "Si", "Si", "Rh", "Rh", "Rh", "Rh", "Rh", "Rh", "Si", "Si", "Si", "Si", "Si", "Si", "Rh", "Rh", "Rh", "Rh", "Rh", "Rh", "Si", "Si", "Si", "Si", "Si", "Si", "Rh", "Rh", "Rh", "Cu", "Cu", "Cu", "Cu", "Cu", "Au", "Au", "Au", "Au", "Au", "Cu", "Cu", "Cu", "Cu", "Cu", "Au", "Au", "Au", "Au", "Au", "Cu", "Cu", "Cu", "Cu", "Cu", "Au", "Au", "Au", "Au", "Au", "Cu", "Cu", "Cu", "Cu", "Cu", "Au", "Au", "Au", "Au", "Au"], "positions_angstrom": [[0.8, 0.719, 5.5], [0.8, 5.392, 5.5], [0.8, 10.064, 5.5], [1.581, 2.99, 5.532], [1.581, 7.663, 5.532], [1.581, 12.335, 5.532], [3.127, 0.755, 6.176], [3.127, 5.428, 6.176], [3.127, 10.1, 6.176], [3.933, 3.064, 6.316], [3.933, 7.736, 6.316], [3.933, 12.408, 6.316], [1.633, 3.95, 7.76], [1.633, 8.623, 7.76], [1.633, 13.295, 7.76], [0.742, 1.603, 7.733], [0.742, 6.275, 7.733], [0.742, 10.948, 7.733], [3.935, 3.935, 8.598], [3.935, 8.608, 8.598], [3.935, 13.28, 8.598], [3.05, 1.622, 8.622], [3.05, 6.295, 8.622], [3.05, 10.967, 8.622], [0.714, 0.732, 10.078], [0.715, 5.399, 10.058], [0.72, 10.09, 10.055], [1.604, 3.085, 10.105], [1.609, 7.758, 10.073], [1.6, 12.442, 10.1], [3.061, 0.744, 10.971], [3.065, 5.415, 10.947], [3.064, 10.082, 10.92], [3.958, 3.082, 10.969], [3.971, 7.756, 10.914], [3.947, 12.418, 10.961], [1.584, 3.995, 12.428], [1.592, 8.636, 12.377], [1.574, 13.3, 12.433], [0.746, 1.601, 12.507], [0.753, 6.28, 12.459], [0.766, 10.949, 12.466], [3.894, 4.025, 13.256], [3.98, 8.663, 13.178], [3.88, 13.294, 13.292], [3.095, 1.62, 13.256], [3.109, 6.353, 13.203], [3.112, 10.91, 13.224], [3.022, 5.84, 15.598], [2.953, 8.745, 15.299], [3.053, 11.633, 15.596], [3.031, 14.296, 15.448], [3.022, 17.173, 15.409], [5.311, 7.307, 15.074], [5.346, 10.171, 15.105], [5.368, 12.955, 15.285], [5.376, 15.737, 15.185], [5.348, 18.52, 15.268], [4.679, 5.957, 17.535], [4.631, 8.732, 17.425], [4.687, 11.514, 17.55], [4.664, 14.362, 17.536], [4.653, 17.129, 17.523], [2.278, 7.357, 17.565], [2.284, 10.113, 17.57], [2.307, 12.955, 17.655], [2.304, 15.748, 17.575], [2.294, 18.532, 17.65], [1.843, 5.932, 19.808], [1.843, 8.735, 19.808], [1.843, 11.538, 19.808], [1.843, 14.342, 19.808], [1.843, 17.146, 19.808], [4.179, 7.333, 19.809], [4.179, 10.137, 19.809], [4.179, 12.94, 19.809], [4.179, 15.744, 19.809], [4.179, 18.547, 19.809], [3.681, 5.932, 22.024], [3.681, 8.735, 22.024], [3.681, 11.538, 22.024], [3.681, 14.342, 22.024], [3.681, 17.146, 22.024], [1.345, 7.333, 22.025], [1.345, 10.137, 22.025], [1.345, 12.94, 22.025], [1.345, 15.744, 22.025], [1.345, 18.547, 22.025]]}, "structure_relaxed_by_DFT": {"cell_angstrom": [[4.672, 0.0, 0.0], [0.0, 14.017, 0.0], [0.0, 0.0, 27.525]], "elements": ["Rh", "Rh", "Rh", "Si", "Si", "Si", "Si", "Si", "Si", "Rh", "Rh", "Rh", "Rh", "Rh", "Rh", "Si", "Si", "Si", "Si", "Si", "Si", "Rh", "Rh", "Rh", "Rh", "Rh", "Rh", "Si", "Si", "Si", "Si", "Si", "Si", "Rh", "Rh", "Rh", "Rh", "Rh", "Rh", "Si", "Si", "Si", "Si", "Si", "Si", "Rh", "Rh", "Rh", "Cu", "Cu", "Cu", "Cu", "Cu", "Au", "Au", "Au", "Au", "Au", "Cu", "Cu", "Cu", "Cu", "Cu", "Au", "Au", "Au", "Au", "Au", "Cu", "Cu", "Cu", "Cu", "Cu", "Au", "Au", "Au", "Au", "Au", "Cu", "Cu", "Cu", "Cu", "Cu", "Au", "Au", "Au", "Au", "Au"], "positions_angstrom": [[0.8, 0.719, 5.5], [0.8, 5.392, 5.5], [0.8, 10.064, 5.5], [1.581, 2.99, 5.532], [1.581, 7.663, 5.532], [1.581, 12.335, 5.532], [3.127, 0.755, 6.176], [3.127, 5.428, 6.176], [3.127, 10.1, 6.176], [3.933, 3.064, 6.316], [3.933, 7.736, 6.316], [3.933, 12.408, 6.316], [1.633, 3.95, 7.76], [1.633, 8.623, 7.76], [1.633, 13.295, 7.76], [0.742, 1.603, 7.733], [0.742, 6.275, 7.733], [0.742, 10.948, 7.733], [3.935, 3.935, 8.598], [3.935, 8.608, 8.598], [3.935, 13.28, 8.598], [3.05, 1.622, 8.622], [3.05, 6.295, 8.622], [3.05, 10.967, 8.622], [0.711, 0.735, 10.067], [0.714, 5.393, 10.051], [0.72, 10.088, 10.052], [1.609, 3.08, 10.114], [1.613, 7.749, 10.082], [1.604, 12.438, 10.101], [3.07, 0.739, 10.948], [3.077, 5.413, 10.934], [3.079, 10.078, 10.911], [3.968, 3.068, 10.965], [3.984, 7.74, 10.905], [3.961, 12.409, 10.948], [1.615, 4.011, 12.411], [1.622, 8.648, 12.351], [1.601, 13.316, 12.402], [0.758, 1.606, 12.472], [0.767, 6.283, 12.445], [0.778, 10.962, 12.437], [3.913, 4.04, 13.235], [4.006, 8.687, 13.146], [3.902, 13.328, 13.246], [3.096, 1.642, 13.24], [3.122, 6.377, 13.196], [3.115, 10.934, 13.208], [3.056, 5.825, 15.549], [2.959, 8.755, 15.229], [3.082, 11.636, 15.554], [3.052, 14.283, 15.382], [3.044, 17.192, 15.36], [5.345, 7.3, 15.014], [5.362, 10.184, 15.045], [5.39, 12.953, 15.221], [5.407, 15.74, 15.123], [5.373, 18.522, 15.219], [4.703, 5.953, 17.45], [4.646, 8.733, 17.339], [4.705, 11.515, 17.461], [4.678, 14.359, 17.441], [4.667, 17.127, 17.436], [2.288, 7.353, 17.466], [2.288, 10.112, 17.476], [2.303, 12.958, 17.569], [2.316, 15.743, 17.472], [2.296, 18.53, 17.569], [1.82, 5.932, 19.682], [1.82, 8.736, 19.682], [1.82, 11.539, 19.682], [1.82, 14.342, 19.682], [1.82, 17.146, 19.682], [4.156, 7.334, 19.682], [4.156, 10.137, 19.682], [4.156, 12.941, 19.682], [4.156, 15.744, 19.682], [4.156, 18.548, 19.682], [3.659, 5.932, 21.898], [3.659, 8.736, 21.898], [3.659, 11.539, 21.898], [3.659, 14.342, 21.898], [3.659, 17.146, 21.898], [1.322, 7.334, 21.898], [1.322, 10.137, 21.898], [1.322, 12.941, 21.898], [1.322, 15.744, 21.898], [1.322, 18.548, 21.898]]}, "run_times": ["search of a film's placings with PET-MAD (88 atoms): 93 s on 16 vCPUs (AMD EPYC).", "r²SCAN+rVV10 relaxation of a slab, 5 runs (40 to 88 atoms): 37 to 275 s each on 16 vCPUs (AMD EPYC, Intel Xeon)."]}